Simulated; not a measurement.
{"material": "amorphous Hf₄₂Te₅₈ oxide", "nominal_atomic_percent": {"Hf": 14.0, "O": 66.67, "Te": 19.33}, "how_its_cells_were_made": "The learned potential PET-MAD-S 1.6 cooled 6 melts of about 100 atoms (starting temperature 4000 to 4400 K) at 87 to 97 K/ps, with its pressure corrected to DFT's, to 45% of their starting temperature, and then to 300 K in a few ps. VASP, in r²SCAN+rVV10 without spin, then relaxed each glass's atoms and volume at 0 K. Springs kept the hot anions from pairing. So fast a quench leaves more disorder than a real glass has, and the composition may really crystallise or unmix.", "cell": "Number 1 of 6. One cell's values scatter about the glass's.", "atoms_in_the_cell": {"Hf": 14, "O": 66, "Te": 19}, "structure": {"method": "A learned potential's quench, last relaxed in r²SCAN+rVV10 by our DFT code.", "cubic_cell_side_angstrom": 11.39, "positions_angstrom": {"Hf": [[6.97, 3.51, 1.81], [3.29, 4.03, 10.22], [6.9, 2.63, 10.24], [9.42, 8.17, 5.01], [5.86, 5.57, 7.67], [1.14, 1.55, 0.12], [8.52, 6.95, 8.31], [5.73, 11.28, 1.52], [6.14, 9.57, 6.92], [0.52, 10.11, 4.22], [3.99, 0.8, 9.55], [0.2, 5.04, 9.6], [0.67, 1.52, 8.38], [2.45, 10.02, 1.25]], "O": [[0.0, 3.46, 11.06], [7.62, 9.36, 4.99], [6.34, 2.77, 3.77], [4.48, 1.05, 2.71], [5.15, 11.08, 10.84], [6.6, 1.76, 0.77], [9.99, 5.51, 8.42], [8.53, 3.71, 3.13], [5.06, 10.35, 8.36], [8.04, 10.56, 7.44], [6.04, 11.33, 5.65], [4.31, 9.92, 1.78], [6.48, 4.32, 11.31], [10.13, 10.13, 5.63], [2.09, 4.89, 8.74], [8.72, 3.21, 0.58], [4.15, 1.85, 7.63], [8.2, 2.78, 5.76], [0.43, 7.2, 9.4], [6.95, 9.88, 0.65], [0.79, 4.28, 5.55], [4.2, 6.39, 6.7], [9.33, 8.14, 6.98], [2.39, 2.94, 3.24], [1.77, 0.51, 3.91], [8.56, 3.04, 9.0], [9.11, 7.96, 9.92], [4.63, 5.59, 9.51], [1.6, 1.61, 6.44], [10.06, 6.07, 5.37], [5.21, 8.23, 10.39], [6.3, 1.18, 9.0], [2.36, 11.39, 8.33], [11.29, 3.37, 8.4], [8.18, 7.29, 0.98], [0.05, 8.09, 4.7], [1.76, 9.32, 2.95], [5.59, 4.05, 6.21], [0.51, 11.13, 1.23], [0.01, 0.83, 10.11], [8.39, 7.05, 3.68], [4.57, 8.95, 5.85], [3.28, 5.16, 4.57], [6.65, 7.64, 7.49], [10.69, 0.41, 3.64], [1.46, 10.18, 6.04], [4.04, 5.23, 0.49], [1.61, 6.5, 6.21], [2.2, 2.28, 9.69], [2.49, 3.26, 0.63], [6.63, 5.5, 2.28], [7.06, 6.08, 9.49], [6.07, 3.67, 8.56], [10.14, 9.5, 2.91], [10.08, 5.57, 11.11], [2.74, 0.3, 11.36], [9.73, 9.77, 0.22], [1.72, 5.73, 11.05], [4.59, 3.75, 2.48], [7.14, 11.18, 2.99], [5.77, 6.87, 4.41], [10.41, 0.76, 7.42], [1.95, 8.52, 0.04], [7.87, 5.27, 7.16], [0.16, 2.28, 1.91], [4.66, 2.56, 10.36]], "Te": [[5.83, 6.17, 10.96], [2.54, 4.73, 6.31], [2.74, 0.1, 6.43], [9.9, 10.32, 7.53], [10.27, 4.16, 1.04], [4.26, 2.43, 3.89], [0.53, 1.95, 3.79], [9.41, 3.83, 7.53], [9.83, 7.82, 0.24], [7.47, 4.13, 4.74], [6.88, 7.31, 2.65], [7.7, 11.27, 4.77], [2.91, 4.55, 1.95], [2.19, 7.3, 10.02], [6.35, 9.71, 10.22], [5.97, 2.23, 7.27], [4.04, 7.34, 5.01], [0.4, 6.1, 4.69], [10.02, 10.97, 1.7]]}}, "density": {"method": "The volume that VASP's r²SCAN+rVV10 gave after the learned potential's quench.", "known_error": "It was 4% from the measured density (root mean square) in 45 oxide glasses and dense films.", "g_per_cm3": 6.72}, "thermal_conductivity": {"method": "Calculated by the harmonic theory of Allen and Feldman, in r²SCAN+rVV10 without spin, by our plane-wave PAW DFT code. That relaxed the cell's atoms again at its volume, to 0.003 eV/Å, and found its force constants by perturbation theory, at 500 eV and Γ. They were interpolated to 4×4×4 wavevectors, with the long-ranged forces of the Born charges. A mode's diffusivity sums its couplings to the others by the heat flux, and we gave that sum's delta function a Gaussian's standard deviation of 1 meV, which is four spacings of the lower half of the modes. The modes have Bose–Einstein statistics, and the structure is frozen at every temperature. Anharmonicity, the long free paths of sound waves, any electrons' heat and a film's interfaces are left out.", "known_error": "It usually reads low, and it failed its check on films. For about 55 bulk oxide glasses at room temperature, it gave a median 0.8 of the measured value, and 0.65 to 1.1 for eight in ten. About a quarter of those were measured as diffusivities, which we multiplied by our own heat capacities. For 19 oxide and nitride films the median was 0.8 too, but that range was 0.5 to 1.6, and it predicted the changes between one laboratory's films no better than assuming none. In–Zn and In–Ga–Zn oxides read 0.45 to 0.75, and no oxide of Hf or Zr could be checked. Other temperatures are nearly unchecked, and the cold values can be much lower still, as Si₃N₄'s was at 100 K.", "at_300_k_w_per_m_k": 0.563, "along_x_y_and_z_at_300_k_w_per_m_k": [0.569, 0.54, 0.58], "by_temperature_w_per_m_k": {"100 K": 0.298, "150 K": 0.396, "200 K": 0.47, "250 K": 0.524, "300 K": 0.563, "400 K": 0.613, "500 K": 0.642, "600 K": 0.659}}, "dielectric_response": {"method": "Perturbation theory in r²SCAN+rVV10 by our DFT code, on a shifted 2×2×2 mesh, with the ions' part from the harmonic modes at Γ. One soft mode can dominate that part in a cell.", "known_error": "These weren't themselves checked against measurements. In 356 oxide cells both constants were a median 2% above those of a method in VASP, whose static constant erred by about 25% against measured oxides. That one was 1.6 to 1.8 times too high for five of nine films with much La or Zr, and only 0.4 to 0.6 of the four highest measured constants, those of Nb₂O₅, SrTa₂O₆, LaLuO₃ and a bismuth borate.", "electronic_dielectric_constant": 4.26, "static_dielectric_constant": 20.9, "mean_born_charges_e": {"Hf": 5.05, "O": -2.27, "Te": 4.15}}, "run_times": ["r²SCAN+rVV10 relaxation, perturbation theory with a field and Allen–Feldman sums in our DFT code (99 atoms): 970 s on 16 vCPUs (AMD EPYC)."]}